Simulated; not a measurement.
{"formula": "IrPdIn2", "space_group": "P4/mmm", "property": "relaxed structure and formation energy", "method": {"name": "r²SCAN", "program": "our DFT code", "known_error": "On alloys and other crystals with few anions or none in our tests, it missed measured formation enthalpies by 0.05 eV per atom and volumes by 1.5% on average. Its competing phases and elements may have used any of our builds. Put on one zero, their energies agreed within 0.13 meV per atom in nine of ten, but about one magnetic run in fifty ended in another state."}, "notes": ["A learned potential took the relaxation's first steps, and DFT finished it. No distortion of lower symmetry was looked for, except any that an order of spins or orbitals brings, so the crystal may be unstable against one.", "The values with spin–orbit coupling rest on a further run, with no atom moved. All the others leave it out. In our tests on six compounds, our DFT code and VASP differed by 0.01 eV per atom on average in the coupling's effect on the formation energy.", "The hull is built from a list of measured and predicted phases of these elements, in the same method. Most of those were relaxed by a learned potential and then loosely by DFT, which in a few left the potential's cell as it was.", "In our tests the cohesive energies of 22 transition metals missed by 0.4 eV per atom on average, and a compound carries its elements' errors in proportion.", "The states at the Fermi level are averaged over about 0.1 eV.", "The formation energy is relative to fcc Ir, fcc Pd (ferromagnetic in r²SCAN, unlike the real metal; the moments lower that metal by about 10 meV per Pd atom) and tetragonal In.", "Our list of phases has no other structure of this formula, so none was compared."], "structure": {"cell": {"a": 4.709, "c": 3.081}, "sites": [["Ir", "1a", 0, 0, 0], ["Pd", "1c", 0.5, 0.5, 0], ["In", "2e", 0, 0.5, 0.5]], "relaxed_in": "r²SCAN", "before_relaxation": {"source": "a calculated one from the Alexandria database", "space_group": "P4/mmm", "cell": {"a": 4.748, "c": 3.116}, "sites": [["Ir", "1a", 0, 0, 0], ["Pd", "1c", 0.5, 0.5, 0], ["In", "2e", 0, 0.5, 0.5]]}}, "values": {"formation_energy_eV_per_atom": -0.345, "energy_above_hull_meV_per_atom": 55, "cohesive_energy_eV_per_atom": 4.35, "band_gap_eV": 0.0, "states_at_fermi_level_per_eV_per_atom": 0.38, "unenhanced_sommerfeld_coefficient_mJ_per_K2_per_mol_of_atoms": 0.89, "density_g_per_cm3": 12.84, "volume_Å3_per_atom": 17.08, "magnetic_order": "none", "formation_energy_with_spin_orbit_eV_per_atom": -0.329, "band_gap_with_spin_orbit_eV": 0.0, "states_at_fermi_level_with_spin_orbit_per_eV_per_atom": 0.4, "dimensions_of_bonding": 3, "is_polar": false, "nearest_neighbours_Å": {"Ir–In": 2.81, "Pd–In": 2.81}, "neighbours": {"Ir": "8 In at 2.81 Å and 2 Ir at 3.08 Å", "Pd": "8 In at 2.81 Å and 2 Pd at 3.08 Å", "In": "4 Ir at 2.81 Å, 4 Pd at 2.81 Å and 2 In at 3.08 Å"}, "shortest_distances_of_other_pairs_Å": {"Ir–Pd": 3.33}, "lowest_mixture_of_other_formulas": [{"formula": "Pd2In3", "space_group": "P-3m1", "share_of_atoms": 0.625, "formation_energy_eV_per_atom": -0.556, "structure_is_from": "the Materials Project"}, {"formula": "IrIn2", "space_group": "Fm-3m", "share_of_atoms": 0.188, "formation_energy_eV_per_atom": -0.282, "structure_is_from": "Alexandria"}, {"formula": "Ir", "share_of_atoms": 0.188}], "energy_above_that_mixture_meV_per_atom": 55}, "notes_on_the_results": {"notes": ["No lower state came from starting with parallel or opposed spins."]}, "run_times": {"relaxation_and_ground_state": ["The learned potential PET-MAD, first guess at the structure, which DFT may not use (4 atoms): 12 s on 4 vCPUs (AMD EPYC).", "Our DFT code, r²SCAN single point, 11 runs: from 5 s (4 atoms, 448 k-points, light settings) to 19 s (8 atoms, 224 k-points, spin-polarised, light settings) on 4 vCPUs (AMD EPYC), summing to 94 s.", "Our DFT code, r²SCAN relaxation (4 atoms, 512 k-points, 5 steps): 9 s on 4 vCPUs (AMD EPYC).", "Our DFT code, r²SCAN relaxation (4 atoms, 2,940 k-points, 4 steps): 10 s on 16 vCPUs (AMD EPYC).", "Our DFT code, r²SCAN single point with band energies (4 atoms, 648 k-points, bands at 301 k-points): 11 s on 4 vCPUs (AMD EPYC).", "Our DFT code, r²SCAN single point with density of states (4 atoms, 2,000 k-points): 14 s on 4 vCPUs (AMD EPYC).", "Our DFT code, r²SCAN+SOC single point with density of states (4 atoms, 2,000 k-points): 11 s on 16 vCPUs (AMD EPYC).", "Together these used 15 vCPU-minutes."]}}